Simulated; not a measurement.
{"formula": "Sr2MgSnO5", "space_group": "Cmc2_1", "property": "large polarons", "method": {"name": "r²SCAN, by Fröhlich's model and Feynman's solution of it, from the band masses, the Born charges and the vibrations at Γ", "program": "dft", "known_error": "In our tests on six simple semiconductors and halides, the electrons' coupling lay within 20% of the value that follows from measurements in five (listed by Devreese, arXiv:cond-mat/0004497) and was half of it in CuCl (whose measured phonon we took from memory), and holes, edges of d or f bands and compounds of Pb, Bi or Po weren't tested."}, "notes": ["Spin–orbit coupling is left out. Where an edge is made of the levels of Sn, other than s levels, it can change that carrier's mass severalfold, and the other values change with the mass.", "Masses are in electron masses, at the polar phonons' energy from each band edge, and α is the Fröhlich coupling. The model leaves out short-range forces, which can trap a carrier whatever its α.", "Here k is in the reciprocal vectors of the cell that is given.", "The remaining notes are on the crystal's structure and ground state.", "The gap in r²SCAN is typically 20 to 30% too narrow, by our tests."], "values": {"electron_frohlich_coupling": 1.89, "electron_polaron_binding_meV": 113, "electron_polaron_mass_m_e": 0.51, "hole_frohlich_coupling": 5.19, "hole_polaron_binding_meV": 331, "hole_polaron_mass_m_e": null, "mean_longitudinal_polar_phonon_meV": 59}, "structure": {"cell": {"a": 3.326, "b": 13.493, "c": 11.055}, "sites": [["Sr", "4a", 0, 0.0913, 0], ["Sr", "4a", 0, 0.1382, 0.3762], ["Mg", "4a", 0, 0.4681, 0.2242], ["Sn", "4a", 0, 0.2161, 0.6567], ["O", "4a", 0, 0.064, 0.6375], ["O", "4a", 0, 0.2747, 0.0297], ["O", "4a", 0, 0.3069, 0.2744], ["O", "4a", 0, 0.3667, 0.6795], ["O", "4a", 0, 0.4945, 0.8922]], "relaxed_in": "r²SCAN", "starting_structure": "a calculated one from the Alexandria database"}, "ground_state": {"method": "r²SCAN", "program": "dft", "energy_above_hull_meV_per_atom": 108, "magnetic_order": "none"}, "notes_on_the_results": {"notes": ["ε∞ is 3.62 and ε₀ is 13.2, and 1/ε∞ − 1/ε₀, as a mean over directions, is 0.200. The longitudinal polar modes that screen most lie between 29 and 78 meV.", "Electrons, at Γ: the conductivity mass is 0.36, and α uses ⟨√m⟩² = 0.36. Summed over the polar modes, α is 1.89, and with a mean phonon of 58 meV the length √(ħ/2mω) is 13.4 Å. The polaron is bound by 113 meV, and its mass is 0.51.", "Holes, at the zone-boundary point k = (0, 1, 0): the conductivity mass is 2.6, and α uses ⟨√m⟩² = 2.8. Summed over the polar modes, α is 5.19, and with a mean phonon of 59 meV the length √(ħ/2mω) is 4.8 Å. The polaron is bound by 331 meV, and its mass is 14. With the band's anisotropy, the coupling is taken to add to the polaron's mass as α = 5.60 would in a round band. The polaron's mass counts as no value, since at so strong a coupling it rises steeply with any error in α, and the carrier may trap itself. Another valley at a point near k = (0.39, 1, 0), 0.10 eV further from the gap, is left out."]}, "run_times": {"this_property": ["r²SCAN DFPT Γ-point phonons, permittivity and Born charges with their ground state (18 atoms, 80 k-points, further k-points of its own for the field's response): 90 s on 16 vCPUs (Intel Xeon).", "r²SCAN single point with band energies, 2 runs (18 atoms, 48 k-points, bands at 56 k-points): 7 to 15 s each on 16 vCPUs.", "r²SCAN single point with band energies, 3 runs (18 atoms, 48 k-points): from 33 s (bands at 7 k-points) to 36 s (bands at 10 k-points) on 4 vCPUs (Intel Xeon), summing to 1.7 min.", "Together these used 37 vCPU-minutes."]}}